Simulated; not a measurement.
{"property": "capture of carriers at a defect's level", "host": "β-Ga₂O₃", "formula": "Ga2O3", "space_group": "C2/m", "defect": "F on a site of O next to Fe on a site of Ga", "symbol": "F_O–Fe_Ga", "level": "(+2/+1)", "lies_on": "site 1 of O's 3 kinds (3 Ga at a mean 1.91 Å in the crystal) and site 2 of Ga's 2 kinds (6 O at a mean 2.00 Å in the crystal)", "series": ["Capture at the levels of F_O–Fe_Ga in β-Ga₂O₃", "Capture at the (+2/+1) level of F_O in β-Ga₂O₃, alone and with a neighbouring defect", "Capture at the (+2/+1) level of Fe_Ga in β-Ga₂O₃, alone and with a neighbouring defect"], "method": "Every value is calculated by DFT, and not measured, in our plane-wave PAW DFT code. Each is under its method's name: the screened hybrid HSE06; DD-r²SCAN, which is r²SCAN with a share of 1/ε∞ = 0.265 of unscreened exact exchange; the middle-range hybrid HISS; or plain r²SCAN, whose gap is too narrow. The cell has 170 sites, on r²SCAN's lattice, with one mean-value k-point and smooth cutoffs centred on 510 eV (HSE06 and HISS) and 570 eV (DD-r²SCAN and r²SCAN). Each charge's start came from a search of many sites, shapes and spins in r²SCAN and HSE06, on an earlier build. HSE06 relaxed those starts. To find two states that a downhill path joins, one charge's structure is then given the other charge and relaxed. Each method relaxed both states at those spins, and followed each along the line through the minima, with closed shells kept unpolarised. Lower electronic states were searched for at both minima's structures, and not at the other points. The points take a looser SCF tolerance than the default, which moved a test's energy by under 0.2 meV. Where the carrier leaves its orbital on the defect, the difference of the two curves is extended as a straight line. Levels have Kumagai and Oba's correction (Phys. Rev. B 89, 195205), and count from that method's own band edges. The ions beyond the cell are added, as a second vibration that a point charge displaces, to the relaxation energies, Huang–Rhys factors, light, barriers and cross-sections. Cross-sections follow Alkauskas, Yan and Van de Walle (Phys. Rev. B 90, 075202), on each method's anharmonic curves. All take HSE06's electron–phonon coupling with the bands within 26 meV of the edge, uncorrected for the cell's charge, and a point charge's Sommerfeld factor at HSE06's harmonic mean mass. That analysis is by our own code. There is no spin–orbit coupling, dispersion term, vibrational entropy or narrowing of the gap by vibrations.", "lab_check": {"result": "This kind missed most of the marks that were set before it was compared with measurements. Only its levels passed. The figures are HSE06's, mostly for Si, Ge and GaN, and no gate oxide or silicon nitride was checked.", "levels": "Passed in HSE06 and DD-r²SCAN, and missed in the other two. 55 of 57 were found, and missed by 0.13 eV on average (10% of the gap), and by up to 0.67. DD-r²SCAN's missed by 0.13, HISS's by 0.18 and r²SCAN's by 0.28. Differences within a host missed by 0.14 eV, which is 90% of their mean size, though those over 0.2 eV had the right sign in 93% of pairs. The only three in oxides (Ga₂O₃ and ZnO) were all about 0.4 eV too shallow (34 to 71% of their depth). HSE06's gaps of GaN and AlN are 8% too narrow, and the other hybrids' 5 to 16% too wide. Oxides' gaps may be further off.", "relaxation_energies": "Missed. 20 were too large by 0.17 eV on average (53% of the measured mean), as an offset and not a factor, and the other hybrids' were larger still. In GaN about 0.07 eV of that comes from how the measured ones are defined. Changes within a host were good to 28%, and those over 0.1 eV had the right sign in 96% of pairs. Ten phonon energies were 37% too low, largely as they leave out the ions beyond the cell.", "light": "Missed. All 16 energies were too low, by 0.45 eV on average (17%; DD-r²SCAN's missed by 12% and HISS's by 11%) and by up to 1.3 in ZnO, though changes over 0.2 eV within a host all had the right sign. Ten widths in GaN were within 11% on average, but their order was unreliable.", "cross_sections": "Missed badly. 30 of 44 got a value. The 16 that release under three times their relaxation energy were off by a median factor of 10, and by up to 10⁵. The other 14 were off by a median factor of about 6,000, and by up to 10¹⁰ or more, nearly all too low, as were all 7 at attractive centres.", "barriers": "Missed. The cross-sections' own had a value for only 11, which missed by 0.02 eV on average, or as much as their size. Of the 16 classical barriers on the curves, 8 were under 0.1 eV, and the rest were 0.12 to 2.3 eV. So a high barrier or a small cross-section here doesn't show that the real capture is slow."}, "known_error": "A random sample, of 69 levels of 25 defects, was repeated in HSE06 in a cell about twice as large, at one k-point. In gaps over 2 eV the levels moved by 0.3% of the gap on average, the relaxation energies by 1.5% of their mean and the barriers by 5% of theirs. In narrower gaps those were 1.3%, 7% and 27%, the last mostly in a few cases. Cross-sections typically moved under twofold, but at worst by over 10⁵ (in Ge). By the later, fuller set of those repeats, about one in nine distances between the minima, and one in seven Huang–Rhys factors, moved by 10% or more. Searching 26 crossings in all coordinates changed their barriers by about 20% of their mean, and lowered 5 by over 0.1 eV. In a small cell, VASP's HSE06 repeated 172 sums of the two relaxation energies to 0.3% of their mean in the wider gaps, and to 0.5% in the narrower. In one more it ended in another electronic state, and was 55% higher. A barrier that rests on an extended curve is rough. Searching 61 defects again, with three times the random moves, found a lower state at 7 of their 183 stable charges (4%).", "definitions": "Q is the mass-weighted distance along the straight line from the higher charge's minimum (x = 0) to the lower's (x = 1). A charge's relaxation energy is its energy at the other's structure above its own minimum. Its phonon energy is from the cell's curvature along Q about that minimum, and its Huang–Rhys factor counts the phonons in its relaxation. A barrier on the curves is the least classical energy at which the two states meet, with the carrier at its band's edge. Tunnelling or a crossing off the line can make a real activation energy far lower, and a repulsive centre's field adds to it. Marcus's is (released − λ)²/4λ, for the mean relaxation energy λ, where the two are within twofold. A capture is inverted if it releases more than the final charge's relaxation energy. Light's energies are vertical ones, between the level and that band's edge. They're given where they lie in the gap and both charges keep the carrier on the defect, and don't show that it glows. A width is at half height, for a Gaussian. It takes one vibration along the line for all those in the cell, and so is narrower than they would give wherever soft and stiff ones both take part. A cross-section is for direct capture by many phonons alone, into one final structure, and is the coefficient over √(3kT/m), with the density-of-states mass. It leaves out capture through excited or hydrogen-like states, other vibrations, Auger capture and light, so a real one can be far larger. The carrier is taken to be in its band, though many oxides trap holes by themselves. A host's atom between the sites, with an empty site beside it, has sometimes just swung aside by about 1 Å, with its bonds whole. A small v is a vacancy.", "notes_with_values_in_HSE06_unless_they_name_another_method": ["In this host HSE06 traps a hole with no defect, about 0.24 eV from its band's edge. So a defect binds one only by as much as its level is deeper than that.", "Some of these results are doubtful; see the notes after them."], "band_gap_eV": {"HSE06": 4.21, "DD-r²SCAN": 5.54, "HISS": 5.39, "r²SCAN": 3.02}, "level_above_valence_band_eV": {"HSE06": 0.33, "DD-r²SCAN": 0.56, "HISS": 0.48, "r²SCAN": 0.18}, "distance_between_the_minima_u½Å": {"HSE06": 2.09, "DD-r²SCAN": 2.08, "HISS": 2.23, "r²SCAN": 1.97}, "longest_move_of_an_atom_Å": {"HSE06": 0.15, "DD-r²SCAN": 0.14, "HISS": 0.15, "r²SCAN": 0.14}, "part_of_each_relaxation_energy_from_ions_beyond_the_cell_eV": 0.3, "states": [{"charge": 2, "net_spin_μB": 4, "structure_in_HSE06": "One F lies on a 3-fold site of O, with 2 Ga at 1.92 to 2.14 Å and 1 Fe at 2.24 Å. One Fe lies on a 6-fold site of Ga, with 5 O at 1.82 to 2.00 Å and 1 F at 2.24 Å. Those two atoms are 2.24 Å apart.", "relaxation_is_a_rough_one_from_an_extended_curve_in": "HSE06, DD-r²SCAN and r²SCAN", "relaxation_energy_eV": {"HSE06": 1.0, "DD-r²SCAN": 0.97, "HISS": 1.06, "r²SCAN": 0.95}, "phonon_energy_meV": {"HSE06": 39, "DD-r²SCAN": 38, "HISS": 39, "r²SCAN": 39}, "Huang_Rhys_factor": {"HSE06": 21.0, "DD-r²SCAN": 21.0, "HISS": 23.0, "r²SCAN": 21.0}}, {"charge": 1, "net_spin_μB": 5, "structure_in_HSE06": "One F lies on a 3-fold site of O, with 2 Ga at 1.92 to 2.20 Å and 1 Fe at 2.19 Å. One Fe lies on a 6-fold site of Ga, with 5 O at 1.93 to 2.10 Å and 1 F at 2.19 Å. Those two atoms are 2.19 Å apart.", "relaxation_energy_eV": {"HSE06": 1.23, "DD-r²SCAN": 1.22, "HISS": 1.36, "r²SCAN": 1.09}, "phonon_energy_meV": {"HSE06": 41, "DD-r²SCAN": 41, "HISS": 41, "r²SCAN": 40}, "Huang_Rhys_factor": {"HSE06": 27.0, "DD-r²SCAN": 26.0, "HISS": 30.0, "r²SCAN": 24.0}}], "electron_capture": {"reaction": "F_O–Fe_Ga(+2) + e⁻ → F_O–Fe_Ga(+1)", "centre": "attractive", "energy_released_eV": {"HSE06": 3.88, "DD-r²SCAN": 4.98, "HISS": 4.91, "r²SCAN": 2.84}, "Marcus's_barrier_eV": {"HSE06": 1.71, "DD-r²SCAN": "over 2.5", "HISS": "over 2.5", "r²SCAN": 0.81}, "emitted_light_eV": {"HSE06": 2.64, "DD-r²SCAN": 3.76, "HISS": 3.55, "r²SCAN": 1.75}, "its_width_at_0_K_eV": {"HSE06": 0.62, "DD-r²SCAN": 0.62, "HISS": 0.65, "r²SCAN": 0.58}, "doubts_on_the_cross_section": "In HSE06 the capture releases over three times its relaxation energy, where one vibration gives far too little, and other routes usually take over. An attractive centre often captures much faster through its hydrogen-like states.", "direct_multiphonon_cross_section_at_300_K_cm²": {"HSE06": "under 1e-24", "DD-r²SCAN": "under 1e-24", "HISS": "under 1e-24", "r²SCAN": 3.9e-22}, "in_HSE06": {"coupling_eV_per_u½Å": 0.0041, "coupling_taken_at": "F_O–Fe_Ga(+2)", "Sommerfeld_factor_at_300_K": 15.0}}, "hole_capture": {"reaction": "F_O–Fe_Ga(+1) + h⁺ → F_O–Fe_Ga(+2)", "centre": "repulsive", "energy_released_eV": {"HSE06": 0.33, "DD-r²SCAN": 0.56, "HISS": 0.48, "r²SCAN": 0.18}, "barrier_rests_on_an_extended_curve_in": "DD-r²SCAN and r²SCAN", "barrier_on_the_curves_eV": {"DD-r²SCAN": 0.05}, "Marcus's_barrier_eV": {"HSE06": 0.14, "DD-r²SCAN": 0.06, "HISS": 0.11, "r²SCAN": 0.17}, "absorbed_light_that_frees_the_carrier_eV": {"HSE06": 1.56, "DD-r²SCAN": 1.78, "HISS": 1.84, "r²SCAN": 1.28}, "doubts_on_the_cross_section": "A point charge overstates the repulsion of so heavy or weakly screened a carrier.", "direct_multiphonon_cross_section_at_300_K_cm²": {"HSE06": 3.5e-22, "DD-r²SCAN": 6.9e-21, "HISS": 1.1e-21, "r²SCAN": 7.4e-23}, "its_range_among_the_hybrids_in_decades": 1.3, "in_HSE06": {"coupling_eV_per_u½Å": 0.012, "coupling_taken_at": "F_O–Fe_Ga(+2)", "Sommerfeld_factor_at_300_K": 1.4e-05, "coefficient_at_300_K_cm³_per_s": 2.1e-15, "cross_section_cm²": {"150 K": 2.7e-24, "450 K": 4.3e-21}, "its_activation_energy_near_300_K_eV": 0.17}}, "agreement_between_methods": {"the_level_lies": {"in the gap's lower half": "HSE06, DD-r²SCAN, HISS and r²SCAN"}, "the_lower_barrier_on_the_curves_is": {"the hole's": "HSE06, DD-r²SCAN, HISS and r²SCAN"}, "the_electron's_capture_is": {"inverted": "HSE06, DD-r²SCAN, HISS and r²SCAN"}, "the_hole's_capture_is": {"not inverted": "HSE06, DD-r²SCAN, HISS and r²SCAN"}, "range_of_λ_among_the_hybrids_as_percent_of_its_mean": 10}, "atoms_in_HSE06": {"orbital_that_takes_the_carrier": "By Löwdin's projections at x = 0.5 and one k-point, which can make like atoms differ, it has 27% on Fe1 (mostly d), 17% on O3 (mostly p), 17% on O1 (mostly p), 13% on O4 (mostly p) and 12% on O2 (mostly p), and 2% on the half of the atoms that is furthest from the defect.", "bonds_and_near_distances_that_change_most_Å_from_+2_to_+1": ["O4–Fe1 1.939 → 2.100", "O3–Fe1 1.873 → 2.017", "O3–Ga4 2.272 → 2.135", "Ga2–O4 2.142 → 2.016", "O1–Fe1 1.821 → 1.935", "O1–Ga3 2.068 → 1.958"], "columns": "atom | place at x = 0, in Å from the defect's middle | move to x = 1, in Å | moments at x = 0 and 1, in μB | Bader charges likewise", "nearest_atoms": ["F1 | 0.19 0.84 -0.72 | 0.00 -0.06 0.02 | 0.04 0.04 | -0.80 -0.81", "Fe1 | -0.19 -0.84 0.72 | -0.02 -0.03 -0.02 | 3.53 4.24 | 2.04 1.98", "O1 | 0.13 -2.17 -0.49 | 0.04 -0.12 -0.07 | 0.07 0.15 | -1.17 -1.31", "O2 | -1.97 -0.74 0.27 | -0.10 0.00 -0.03 | 0.09 0.13 | -1.21 -1.32", "O3 | 1.62 -0.72 1.17 | 0.10 -0.01 0.10 | 0.01 0.10 | -1.21 -1.34", "Ga1 | -0.34 0.80 -2.56 | -0.01 -0.03 0.02 | 0.00 0.00 | 2.01 2.01", "O4 | -0.36 0.68 1.90 | 0.02 0.12 0.05 | 0.00 0.08 | -1.25 -1.34", "O5 | -0.33 -2.30 2.07 | 0.00 0.00 -0.02 | 0.16 0.13 | -1.30 -1.33", "Ga2 | -0.19 2.43 0.68 | -0.02 -0.02 0.06 | 0.00 0.00 | 2.06 2.06", "Ga3 | -0.17 -3.86 0.67 | 0.01 0.02 -0.07 | 0.01 0.01 | 2.05 2.05", "Ga4 | 1.56 -2.34 2.76 | 0.01 0.05 -0.05 | 0.01 0.01 | 2.05 2.05"]}, "curves_in_HSE06": {"columns": "x | Q in u½Å | the cell's energy in eV above its own minimum, of F_O–Fe_Ga(+2) | of F_O–Fe_Ga(+1). Brackets mark a point that the curve leaves out, as one charge's electrons are changing their state there or before it, and a dash one that wasn't obtained.", "points": ["-1.57 | -3.29 | 2.632 | (6.561)", "-1.20 | -2.51 | 1.427 | 4.999", "-0.82 | -1.71 | 0.625 | 3.310", "-0.43 | -0.90 | 0.160 | 1.971", "0.00 | 0.00 | 0.000 | 0.934", "0.25 | 0.52 | 0.049 | 0.516", "0.50 | 1.05 | 0.187 | 0.225", "0.75 | 1.57 | 0.400 | 0.056", "1.00 | 2.09 | (0.653) | 0.000", "1.40 | 2.92 | (0.832) | 0.134", "1.84 | 3.85 | – | 0.594", "2.30 | 4.80 | – | 1.397", "2.78 | 5.81 | – | 2.600"]}, "host_crystal": {"primitive_cell_Å": ["0.0000 3.0398 0.0000", "-1.3888 0.0000 5.6410", "6.1283 -1.5199 0.0022"], "supercell_matrix": [[-2, -2, -1], [-4, 1, 0], [1, -1, -2]], "nearest_image_Å": 12.6, "means_over_directions_in_r²SCAN": {"optical_permittivity": 3.78, "static_permittivity": 11.0, "mean_longitudinal_optical_phonon_meV": 80}, "masses_of_one_band_and_valley_in_HSE06": {"electron": {"density_of_states": 0.27, "harmonic_mean": 0.27}, "hole": {"density_of_states": 3.7, "harmonic_mean": 3.6}}}, "notes_on_the_results": {"notes_with_values_in_HSE06_unless_they_name_another_method": ["In the search for starts this pair at +2 lay above its separated parts at every Fermi level, so there it isn't bound, and would last only while they can't move."]}, "run_times": ["HSE06 relaxation and search for lower electronic states in our DFT code, 3 runs (170 atoms): 39 to 55 s each on one H100.", "HSE06 in our DFT code: both charges' relaxations, the points of both curves, and the searches for lower electronic states (170 atoms): 277 s on one H100.", "HSE06 relaxation of the perfect supercell, and band edges in the primitive cell, in our DFT code (170 atoms): 19 s on one H200.", "HSE06 electron–phonon couplings with the band edges in our DFT code (170 atoms): 204 s on one H100.", "DD-r²SCAN in our DFT code: both charges' relaxations, the points of both curves, and the searches for lower electronic states (170 atoms): 339 s on one H100.", "DD-r²SCAN relaxation of the perfect supercell, and band edges in the primitive cell, in our DFT code (170 atoms): 23 s on one H200.", "HISS in our DFT code: both charges' relaxations, the points of both curves, and the searches for lower electronic states (170 atoms): 344 s on one H100.", "HISS relaxation of the perfect supercell, and band edges in the primitive cell, in our DFT code (170 atoms): 51 s on one H200.", "r²SCAN in our DFT code: both charges' relaxations, the points of both curves, and the searches for lower electronic states (170 atoms): 2,043 s on 32 vCPUs (AMD EPYC 9755).", "r²SCAN relaxation of the perfect supercell, and band edges in the primitive cell, in our DFT code (170 atoms): 30 s on 32 vCPUs (AMD EPYC)."]}